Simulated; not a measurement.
{"formula": "RuNb3S6", "space_group": "P6_322", "property": "surface energy and work function", "of": {"face": "(1 0 -1 1)", "terminations": ["S, with S at 0.46 Å, Nb at 0.62 Å, S at 0.77 Å, S at 1.23 Å, Nb at 1.37 Å, S at 1.55 Å, S at 2.00 Å, Nb at 2.14 Å, S at 2.33 Å and Ru at 2.54 Å beneath it as cut", "Nb, with S at 0.18 Å, S at 0.63 Å, Nb at 0.77 Å, S at 0.96 Å and Ru at 1.17 Å beneath it as cut"]}, "method": {"name": "r²SCAN on a slab", "program": "dft", "known_error": "In our r²SCAN tests on four faces of Fe and Ni, work functions were 0.25 to 1.0 eV too low, and Fe's mean surface energy matched measurement; other magnets' are untested."}, "notes": ["The slab was started in the crystal's magnetic order, and no other was tried at the face.", "The surface stress is rough: in our test on one face of a metal, it went from 0.8 to 1.9 N/m with the mesh and the thickness.", "The cut breaks 12.0 Nb–S (2.47 to 2.50 Å), 10.7 Nb–Nb (3.34 Å) and 2.7 Ru–S (2.39 Å) bonds per nm², for the two new faces together.", "The slab's two sides differ, so its energy and stress are their means, and any pair of numbers is in the order of the terminations.", "The slab is bare and stoichiometric. A learned potential (PET-OMat) chose its cut and starting positions, from which r²SCAN relaxed it, with its middle held. A reconstruction may have been missed, and no other thickness was tried."], "caution": "The crystal's structure or ground state is in some doubt; see the notes after the results.", "structure": {"cell": {"a": 5.789, "c": 11.918}, "sites": [["Ru", "2c", "1/3", "2/3", 0.25], ["Nb", "2a", 0, 0, 0], ["Nb", "4f", "1/3", "2/3", 0.5029], ["S", "12i", 0.002, 0.3342, 0.3688]], "relaxed_in": "r²SCAN", "starting_structure": "a calculated one from the Open Quantum Materials Database", "slab": {"atoms": 60, "thickness_A": 13.9, "surface_cell": {"a": 5.79, "b": 13.25, "gamma": 77.4}}}, "values": {"mean_surface_energy_J_per_m2": 1.51, "work_function_eV": [5.03, 4.07], "mean_tensile_surface_stress_averaged_over_directions_N_per_m": 0.9, "outer_atoms_move_out_from_slab_middle_A": [{"S": 0.05}, {"Nb": -0.42}]}, "ground_state": {"method": "r²SCAN", "program": "dft", "energy_above_hull_meV_per_atom": 0, "magnetic_order": "antiferromagnetic"}, "notes_on_the_results": {"notes": ["Another cut of this face gives 1.53 J/m², as the mean of its two sides.", "The remaining notes are on the crystal's structure and ground state.", "Only some starts reach its moments, and DFT often gives such a metal moments that the real one lacks, so this one's may not be real."]}, "run_times": {"this_property": ["The learned potential PET-OMat, first guess at the structure, which DFT may not use (20 atoms): 13 s on 4 vCPUs (AMD EPYC).", "The learned potential PET-OMat, screening and relaxations of candidate slabs, 4 runs: from 44 s (at most 96 atoms, 1 face) to 3.0 min (at most 96 atoms, 8 faces) on 16 vCPUs (AMD EPYC), summing to 7.0 min.", "r²SCAN relaxation in a fixed cell, 8 runs (spin-polarised, cell with vacuum): from 45 s (20 atoms, 49 k-points, 5 steps) to 15 min (60 atoms, 28 k-points, 8 steps) on 16 vCPUs (Intel Xeon), summing to 68 min.", "r²SCAN single point, 15 runs: from 33 s (20 atoms, 100 k-points, spin-polarised, cell with vacuum) to 16 min (60 atoms, 50 k-points, spin-polarised, cell with vacuum) on 16 vCPUs (Intel Xeon), summing to 91 min.", "Together these used 44 vCPU-hours.", "These runs were for 6 cuts of its faces together."]}}